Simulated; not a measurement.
{"formula": "LaCu2SiP", "space_group": "I4mm", "property": "optical response and colour of a metal", "method": {"name": "r²SCAN", "program": "dft", "known_error": "In our tests on 21 metals, its reflectance near 633 nm missed the measured one by 4 percentage points in the median, but by 19 to 28 in copper, TiN and AuAl₂, and in an earlier test by 38 in VN."}, "notes": ["The spectrum is that of independent particles, without local fields or spin–orbit coupling. The free electrons' damping isn't calculated, but taken as 0.1 eV. The transitions between bands are smeared by 0.1 eV, and their lifetimes, which would smooth peaks and dips, are left out.", "A reflectance is a flat surface's at normal incidence, and the colour is that of its mirror reflection in daylight. They and ε are means over polarisations. The film is free-standing and has that mean ε, and the sunlight is AM1.5G. The sphere is far smaller than the wavelength, and a value for a range is a mean over photon energy.", "r²SCAN puts the filled d bands of Cu too high, so any transitions from them begin too low, in a true metal by some tenths of an eV. r²SCAN misplaces the f levels of La, so the transitions from or to them are unreliable.", "The lowest plasmon is taken as the first energy at which ε₁ rises through zero with an ε₂ under 2, or under 5 if that zero is sharp. The strongest peak of energy loss can lie far higher. Over 8 eV ε₁ often grazes zero, so the plasmon can be many eV wide, and another zero could have counted. Its energy hasn't been tested against measurement."], "structure": {"cell": {"a": 4.158, "c": 9.684}, "sites": [["La", "2a", 0, 0, 0], ["Cu", "4b", 0, 0.5, 0.2502], ["Si", "2a", 0, 0, 0.3696], ["P", "2a", 0, 0, 0.6116]], "relaxed_in": "r²SCAN", "starting_structure": "a calculated one from the Open Quantum Materials Database"}, "values": {"unscreened_plasma_energy_of_free_electrons_eV": 3.48, "least_unscreened_plasma_energy_over_polarisations_eV": 2.89, "polarisation_of_plasmon_and_onset": "across c", "lowest_plasmon_eV": 15.01, "interband_onset_eV": null, "reflectance_percent": {"450 nm": 50, "550 nm": 47, "633 nm": 48, "650 nm": 48}, "permittivity_at_633_nm": {"ε1": 5.8, "ε2": 18}, "interband_ε2": {"0.5 eV": 18, "0.75 eV": 16, "1 eV": 20, "1.25 eV": 20, "1.5 eV": 22, "2 eV": 17, "3 eV": 16, "5 eV": 7.7}, "colour_CIELAB": {"L*": 74, "a*": 1, "b*": -3, "C*": 3}, "sunlight_absorbed_by_an_opaque_piece_percent": 50, "daylight_through_a_10_nm_film_percent": 25, "width_of_hyperbolic_range_eV": 0.0, "absorption_of_a_small_sphere_in_water_um2_per_um3": {"400 to 700 nm": 12, "700 to 1350 nm": 5.3}, "mean_interband_ε2_from_800_to_2500_nm": 19}, "ground_state": {"method": "r²SCAN", "program": "dft", "energy_above_hull_meV_per_atom": 62, "magnetic_order": "none"}, "notes_on_the_results": {"notes": ["The free electrons' plasma energy is 3.48 eV (3.7 across c and 2.9 along c). The plasmon is given for light polarised across c, where the crystal conducts best. That polarisation's ε₁ first rises through zero at 0.92 eV, but with an ε₂ of 18 that is too damped to count as a plasmon. The lowest zero that is sharp, or has little loss, is the plasmon at 15.01 eV.", "Up to 8 eV, the mean ε₂ of the transitions between bands has local peaks of 22 at 1.5 eV and 10 at 5.5 eV. For light polarised across c, the ε₂ of the transitions between bands is already over 1 at 0.3 eV, the lowest energy that is looked at, so no onset is given. A clear window, in which it stays under 1 just above the plasmon, is looked for only where the plasmon lies under 5 eV.", "At 633 nm, depending on the polarisation, it reflects 45% across c and 53% along c, a contrast of 8 points.", "The absorption of a small sphere of it in water has no strong, clear peak between 0.5 and 5 eV, but rises to 48 μm² per μm³ by 5 eV. The sphere's plasmon needs ε₁ near −3.5 and a small ε₂.", "From 2.40 eV to 3.81 eV, ε₁ is negative for one polarisation and positive for another, and that is the widest of several such stretches. But to count as hyperbolic it has to be larger in size than ε₂ in both, and no such range is 0.05 eV wide. Within that stretch it comes nearest at 2.89 eV, where ε is 2.6 + 17i across c and −2.3 + 15i along c."]}, "run_times": {"this_property": ["r²SCAN single point with independent-particle optics (5 atoms, 864 k-points, 68 bands, k·p interpolation between the k-points): 56 s on 4 vCPUs (AMD EPYC)."]}}